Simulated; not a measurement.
{"formula": "MgGeF6", "space_group": "R-3", "property": "surface energy and band edges", "of": {"face": "(0 1 -1 2)", "termination": "F, with 2 F at 1.33 Å beneath it as cut"}, "method": {"name": "r²SCAN on a slab, with HSE06 for the band edges that are marked so", "program": "dft", "known_error": "In our tests on ten faces, ionisation energies were on average 0.4 eV off in HSE06 and 0.8 in r²SCAN, and up to 1.1 and 1.7 too low (MgO), and seven faces' affinities 0.3 and 0.4 eV off on average, and up to 0.9 and 1.2; the surface energy is untested."}, "notes": ["The band edges are the crystal's own, and leave out the face's states in the gap.", "The cut parts a slightly buckled plane of atoms, and a face that ends in the whole plane can have very different values.", "The cut breaks 7.6 Mg–F (1.98 Å) bonds per nm², for the two new faces together.", "The slab is bare and stoichiometric. A learned potential (PET-OMat) chose its cut and starting positions, from which r²SCAN relaxed it, with its middle held. A reconstruction may have been missed.", "The remaining notes are on the crystal's structure and ground state.", "The gap of a halide in r²SCAN is typically 25 to 35% too narrow, by our tests."], "caution": "Some of these results are doubtful; see the notes after them.", "structure": {"cell": {"a": 5.01, "c": 13.119}, "sites": [["Mg", "3a", 0, 0, 0], ["Ge", "3b", 0, 0, 0.5], ["F", "18f", 0.0183, 0.4027, 0.2458]], "relaxed_in": "r²SCAN", "starting_structure": "a calculated one, made by putting other elements into a structure from the Materials Project or the Crystallography Open Database and relaxing it with the learned potential PET-OMat", "slab": {"atoms": 40, "thickness_A": 18.1, "surface_cell": {"a": 5.01, "b": 5.24, "gamma": 90.0}}}, "values": {"surface_energy_J_per_m2": 0.47, "ionisation_energy_eV": 11.16, "electron_affinity_eV": 3.96, "ionisation_energy_hse06_eV": 12.37, "electron_affinity_hse06_eV": 3.64, "gap_at_face_eV": 6.39, "filled_surface_states_above_valence_top_eV": 0.81, "tensile_surface_stress_averaged_over_directions_N_per_m": 0.3, "outer_atoms_move_out_from_slab_middle_A": {"F": 0.06}}, "ground_state": {"method": "r²SCAN", "program": "dft", "energy_above_hull_meV_per_atom": 0, "magnetic_order": "none"}, "notes_on_the_results": {"notes": ["The gap is wider than any in our tests, so the band edges may be off by more than in those."]}, "run_times": {"this_property": ["The learned potential PET-OMat, first guess at the structure, which DFT may not use (8 atoms): 12 s on 4 vCPUs (AMD EPYC).", "The learned potential PET-OMat, screening and relaxations of candidate slabs, 3 runs (at most 128 atoms): from 2.0 min (1 face) to 14 min (14 faces) on 16 vCPUs (AMD EPYC), summing to 18 min.", "r²SCAN relaxation in a fixed cell, 6 runs (cell with vacuum): from 18 s (24 atoms, 16 k-points, 5 steps) to 33 s (80 atoms, 8 k-points, 4 steps) on 16 vCPUs (AMD EPYC), summing to 2.6 min.", "r²SCAN single point, 5 runs: from 8 s (8 atoms, 112 k-points) to 20 s (24 atoms, 16 k-points, cell with vacuum) on 4 vCPUs (AMD EPYC), summing to 67 s.", "r²SCAN single point, 7 runs (cell with vacuum): from 10 s (48 atoms, 6 k-points) to 33 s (80 atoms, 12 k-points) on 16 vCPUs (AMD EPYC), summing to 2.2 min.", "r²SCAN single point with band energies, 3 runs (cell with vacuum): from 29 s (40 atoms, 16 k-points, bands at 38 k-points) to 66 s (80 atoms, 12 k-points, bands at 29 k-points) on 16 vCPUs (AMD EPYC), summing to 2.7 min.", "r²SCAN single point with band energies (8 atoms, 4×4×4 k-mesh, bands at 1 k-point): 5 s on 4 vCPUs (AMD EPYC).", "HSE06 single point (8 atoms, 4×4×4 k-mesh): 6 s on 16 vCPUs (AMD EPYC).", "HSE06 single point, 3 runs (cell with vacuum): from 23 s (24 atoms, 9 k-points) to 77 s (48 atoms, 6 k-points) on 16 vCPUs (AMD EPYC), summing to 2.6 min.", "Together these used 7.7 vCPU-hours.", "These runs were for 3 cuts of its faces together."]}}